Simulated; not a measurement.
{"formula": "Fr2NaEuCl6", "space_group": "Fm-3m", "property": "effective masses", "method": {"name": "r²SCAN+rVV10 without spin–orbit coupling or phonons, as the bare bands' conductivity masses, averaged over each edge's carriers at 300 K", "program": "The DFT code and BoltzTraP2 26.3.1"}, "notes": ["The distance to the next band is the least at one k-point, among the states within 0.1 eV of the edge.", "The masses are averaged over magnetic domains.", "A density-of-states mass is that of one band with both spins which would hold as many carriers.", "Spin–orbit coupling on its heavy atoms can change the masses markedly.", "Spin–orbit coupling splits a degenerate valence top, and in our tests on nine cubic crystals made the holes' density-of-states mass 1.8 times lighter.", "The moments are held in their order, which a real crystal may have lost at 300 K. Another order, even of nearly the same energy, can halve or double a heavy mass.", "The remaining notes are on the crystal's structure and ground state.", "Nearly all the compounds of Fr from which the hull is built are copies of like elements' compounds, so a missing competing phase is likelier than usual.", "r²SCAN puts Eu's filled 4f levels too high, which narrows the gap of a compound of divalent Eu or closes it, and its volume can be 5% too small. It also binds trivalent Eu too weakly, by about 0.6 eV for each Eu atom beyond its usual error, in our test against measurement.", "Beside the open 4f shell of trivalent Ce, Eu or Yb, the gap in r²SCAN+rVV10 usually opens at the 4f levels, and was 4 to 8 times too narrow in our tests on five oxides.", "r²SCAN+rVV10 can choose the wrong magnetic order, or give one to a crystal that really has none."], "caution": "Some of these results are doubtful; see the notes after them.", "structure": {"cell": {"a": 10.779}, "sites": [["Fr", "8c", 0.25, 0.25, 0.25], ["Na", "4a", 0, 0, 0], ["Eu", "4b", 0.5, 0.5, 0.5], ["Cl", "24e", 0.2521, 0, 0]], "relaxed_in": "r²SCAN+rVV10", "starting_structure": "a guess, made by putting other elements into another crystal's structure, with its cell estimated from like compounds, by learned potentials and a fit to DFT's volumes"}, "values": {"electron_mass_mₑ": 6.4, "electron_density_of_states_mass_mₑ": 3.4, "effective_density_of_conduction_states_at_300_K_per_cm3": 1.6e+20, "conduction_bottom_at": "L", "distance_to_the_next_conduction_band_of_its_spin_eV": "over 5", "distance_to_the_conduction_bottom_of_the_other_spin_eV": 4.04, "hole_mass_mₑ": 3.6, "hole_density_of_states_mass_mₑ": 4.3, "effective_density_of_valence_states_at_300_K_per_cm3": 2.2e+20, "valence_top_at": "Γ", "distance_to_the_next_valence_band_of_its_spin_eV": 0.0, "distance_to_the_valence_top_of_the_other_spin_eV": 0.24}, "ground_state": {"method": "r²SCAN+rVV10", "program": "dft", "energy_above_hull_meV_per_atom": 0, "magnetic_order": "ferromagnetic", "kind_of_order_is_decided_in_this_method": false}, "notes_on_the_results": {"notes": ["Electrons, whose edge lies at L: 6.37 mₑ in all directions. Their density-of-states mass, that of one band with both spins which would hold as many carriers as all their valleys do, is 3.40 mₑ. At the edge's own wavevector, the next band of its spin lies 5.30 eV higher. Among the states within 0.1 eV of the edge, that vertical distance falls to about 5.02 eV. The other spin's edge lies about 4.04 eV higher.", "Two bands of one spin meet at the valence top, to within 5 meV.", "The gap of these bands, 0.40 eV, is well under HSE06's, 2.51, so their edges may be other states than the real ones, or have other shapes.", "The remaining notes are on the crystal's structure and ground state.", "Its Eu has a moment of about 6 μB, which marks it as trivalent, or nearly so. The real trivalent ion has no moment in its ground state, since its orbital moment, which is left out here, cancels its spin. r²SCAN+rVV10 also puts its one empty majority-spin 4f level at or just above the Fermi level, which closes any real gap or makes it far too narrow.", "The magnetic order is undecided, since the lowest states are too close to rank with confidence. The spins lie 7.6 Å or more apart and hardly couple, so they would be paramagnetic at all but the lowest temperatures.", "A distortion to a lower symmetry strains the crystal by up to 0.8% and shifts atoms by up to 0.01 Å, which is averaged out in the structure that is given."], "on_the_method": {"known_error": "We have no test on magnets or on bands as narrow as its electrons' and holes', whose masses depend strongly on the functional, and whose real carriers often hop as small polarons."}}, "run_times": {"this_property": ["r²SCAN+rVV10 single point with band energies, 5 runs (10 atoms, 5×5×5 k-mesh, spin-polarised): from 25 s (bands at 98 k-points) to 53 s (bands at 320 k-points) on 16 vCPUs, summing to 3.0 min.", "BoltzTraP2, band interpolation and Boltzmann transport (10 atoms, 14 bands, 276 irreducible k-points): 6 s on 4 vCPUs (Intel Xeon).", "Together these used 49 vCPU-minutes."]}}